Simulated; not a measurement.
{"formula": "AgCuFeF6", "space_group": "C2/c", "property": "magnetic ground state among collinear orders", "method": {"name": "r²SCAN+U (U = 3 eV on Cu and 2.5 eV on Fe)", "program": "dft", "known_error": "On oxides and halides with a U in our tests, it told rightly whether a magnet has a net moment or is an antiferromagnet in 158 of 184, missed measured ordered moments by 0.3 μB on average, and gave an order to 10 of 11 that really have none. Its competing phases and elements may have used one too. Put on one zero, their energies agreed within 0.13 meV per atom in nine of ten, but about one magnetic run in fifty ended in another state."}, "notes": ["The moments are spins alone, and a site's is that within a sphere whose radius is about 0.4 of its atom's shortest bond.", "A label such as F2 counts that element's sites, in the structure's order.", "In our tests on five chlorides and bromides, the gap in r²SCAN with a U was up to 1.5 eV too narrow. We have tested no fluoride, whose gap may be several eV too narrow.", "Where Cu is beyond divalent, the gap and the moments can be false: r²SCAN with a U gave both to LaCuO₃, whose films are paramagnetic metals (Wang et al., arXiv:2504.07369, 2025).", "With a U, an order of the d orbitals can distort a crystal far more than it really does."], "caution": "Some of these results are doubtful; see the notes after them.", "values": {"magnetic_order": "antiferromagnetic", "kind_of_order_is_decided_in_this_method": true, "net_moment_μB_per_formula_unit": 0.0, "site_moments_μB": {"Cu": [0.8, -0.8], "Fe": [4.05, -4.05], "F2": [0.12, -0.12], "F3": [0.11, -0.11], "F1": [0.09, -0.09]}, "list_of_orders": [{"order": "the ground state's order (spins opposed in none of the Cu–Fe pairs at 3.03 Å, all at 3.10 Å and none at 5.09 Å)", "energy_meV_per_magnetic_atom": -4.5}, {"order": "spins opposed in none of the Cu–Fe pairs at 3.03 Å, all at 3.10 Å and half at 5.09 Å", "energy_meV_per_magnetic_atom": -4.5}, {"order": "spins opposed in none of the Cu–Fe pairs at 3.03 Å, all at 3.10 Å and all at 5.09 Å", "energy_meV_per_magnetic_atom": -4.5}, {"order": "spins opposed in half of the Cu–Fe pairs at 3.03 Å, all at 3.10 Å and none at 5.09 Å", "energy_meV_per_magnetic_atom": -3.1}, {"order": "spins opposed in all of the Cu–Fe pairs at 3.03 Å, all at 3.10 Å and none at 5.09 Å", "energy_meV_per_magnetic_atom": -1.4}, {"order": "Cu opposed to Fe (spins opposed in all of the Cu–Fe pairs at 3.03 Å, all at 3.10 Å and all at 5.09 Å)", "energy_meV_per_magnetic_atom": -0.9}, {"order": "parallel spins", "energy_meV_per_magnetic_atom": 0}]}, "structure": {"cell": {"a": 5.205, "b": 9.325, "c": 10.17, "beta": 90.83}, "sites": [["Ag", "4a", 0, 0, 0], ["Cu", "4e", 0, 0.3299, 0.25], ["Fe", "4e", 0, 0.6628, 0.25], ["F", "8f", 0.1365, 0.4906, 0.6454], ["F", "8f", 0.1893, 0.1867, 0.6505], ["F", "8f", 0.1988, 0.1818, 0.1384]], "relaxed_in": "r²SCAN+U (U = 3 eV on Cu and 2.5 eV on Fe)", "starting_structure": "a calculated one from the Alexandria database"}, "ground_state": {"method": "r²SCAN+U", "program": "dft", "energy_above_hull_meV_per_atom": 40}, "notes_on_the_results": {"notes": ["By their coarse meshes of k-points, the list's energies can be several meV off.", "The crystal's relaxation began in space group P-31c with 18 atoms in the primitive cell, and didn't keep that symmetry.", "Spins are parallel out to 3.03 Å, and opposed in all of the Cu–Fe pairs at 3.10 Å. The spins form (010) layers 1.6 to 3.1 Å apart, two up and two down.", "This is the lowest state found from 21 collinear starts. The list's distances and energies, per Cu or Fe atom, are from rougher runs with fewer k-points, on the structure relaxed from parallel spins. With the full k-points, and relaxed only where that promised a gain, this state lies 4.5 meV per Cu or Fe atom below parallel spins. Relaxing this order promised next to no gain, so its structure is the one to which the parallel start relaxed. The list leaves out further states, from −3.0 up.", "The electrons with a U may settle in several states, and this is the lowest that a search found in this cell. The orbitals with a U have less symmetry than the starting structure, and the atoms were free to follow. A run that starts from free atoms' orbitals, with high parallel spins, ends instead in a metal. That lies 55 meV per atom above the lowest state that a search of the orbitals finds, with both on a starting guess that a learned potential had relaxed and DFT hadn't."]}}